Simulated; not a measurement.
{"formula": "Cs2RbNiBr6", "space_group": "P-3m1", "property": "plasma frequency and Fermi velocity", "method": {"name": "r²SCAN+U+rVV10 (U = 2.4 eV on Ni)", "program": "The DFT code and BoltzTraP2 26.3.1", "known_error": "In our tests on 28 metals, its plasma frequencies missed the measured ones by 13% in the median and were mostly too high, most of all in the magnets Fe and FeSn, at 1.7 and 2.6 times the measured."}, "notes": ["BoltzTraP2 interpolated the bands from 181 irreducible k-points. The sums over the Fermi surface are at 300 K, without spin–orbit coupling. The plasma frequency is Drude's, unscreened. All electrons are taken to have one mean free path λ, which isn't calculated. Correlations that make electrons heavier are left out.", "These figures depend on the U, and this method can leave a real Mott insulator metallic.", "These are the figures of the magnetic order that is given, and can change much with that order.", "The remaining notes are on the crystal's structure and ground state.", "r²SCAN+U+rVV10 can choose the wrong magnetic order, or give one to a crystal that really has none."], "caution": "Some of these results are doubtful; see the notes after them.", "values": {"plasma_frequency_eV": 0.99, "rms_fermi_velocity_1e5_m_per_s": 2.62, "resistivity_times_mean_free_path_1e-16_ohm_m2": 135, "lowest_plasma_frequency_eV": 0.04, "highest_plasma_frequency_eV": 1.21, "resistivity_times_mean_free_path_along_best_axis_1e-16_ohm_m2": 90.0, "resistivity_times_mean_free_path_along_worst_axis_1e-16_ohm_m2": null, "spin_polarisation_of_current_percent": 100}, "structure": {"cell": {"a": 7.406, "c": 8.216}, "sites": [["Cs", "2d", "1/3", "2/3", 0.3324], ["Rb", "1a", 0, 0, 0], ["Ni", "1b", 0, 0, 0.5], ["Br", "6i", 0.1611, 0.8389, 0.6798]], "relaxed_in": "r²SCAN+U+rVV10 (U = 2.4 eV on Ni)", "starting_structure": "a calculated one from the Alexandria database"}, "ground_state": {"method": "r²SCAN+U+rVV10", "program": "dft", "energy_above_hull_meV_per_atom": 115, "magnetic_order": "ferromagnetic", "kind_of_order_is_decided_in_this_method": false}, "notes_on_the_results": {"notes": ["The plasma frequency is 1.21 eV in the ab plane and 0.04 along c, with a root mean square of 0.99.", "The resistivity times λ is 90.0 × 10⁻¹⁶ Ω m² in the ab plane and 65000 along c, with a harmonic mean of 135. A product of over 999 isn't given as a value, since it is only rough, and the k-mesh's noise can make it far too low.", "The mean plasma frequency is 0.99 eV for the majority spin and 0.00 eV for the minority spin, which add in squares. In these sums the two spins have 0.21 and 0.00 states per eV and atom. With one relaxation time, the current's spin polarisation is 100%, in favour of the majority spin.", "A plasma frequency under 0.2 eV may be mostly the k-mesh's noise.", "In this method it has few carriers, whose number rests on a slight overlap of the bands, so these figures are only rough.", "The remaining notes are on the crystal's structure and ground state.", "The magnetic order is undecided, since the lowest states are too close to rank with confidence.", "The crystal comes out as a metal with its U, which suits insulators: a U favours moments, and an order of charges or orbitals that would open a gap can be missed."]}, "run_times": {"this_property": ["r²SCAN+U+rVV10 single point with band energies, 5 runs (10 atoms, 288 k-points, spin-polarised): from 14 s (bands at 31 k-points) to 91 s (bands at 320 k-points) on 16 vCPUs (Intel Xeon), summing to 4.5 min.", "BoltzTraP2, band interpolation and Boltzmann transport, 3 runs (10 atoms, 12 bands): from 3 s (181 irreducible k-points) to 4 s (72 irreducible k-points) on 4 vCPUs (AMD EPYC), summing to 11 s.", "Together these used 74 vCPU-minutes."]}}